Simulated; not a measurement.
{"formula": "GdCrO4", "space_group": "I4_122", "property": "lattice thermal conductivity", "of": {"temperature_K": 300}, "method": {"name": "the phonons' Boltzmann equation with three-phonon, four-phonon and isotope scattering but none by spins, and wave-like tunnelling between branches, on forces from r²SCAN+U", "program": "The DFT code, phono3py 4.13 and FourPhonon 1.3, with our own scripts for the force constants", "known_error": "Our test against measurement left out runs that failed such a check."}, "notes": ["The forces are those of the ferromagnetic state that was calculated, at 0 K. Heat that the spins carry is left out, and so is their scattering of phonons. That scattering would lower the lattice's part, above all where the spins are disordered. In our test at 300 K, MnF₂, MnO and MnTe, and NiO and Fe₂O₃ with a U, came out at 0.7 to 1.4 times their measured conductivities, but Cr₂O₃ at 3.4 times.", "Wavevectors q are in the reciprocal axes of the conventional cell.", "The remaining notes are on the crystal's structure and ground state.", "In our tests on oxides, the gap in r²SCAN with a U missed measured ones by 0.5 eV on average, and was about as often too wide as too narrow.", "r²SCAN+U can choose the wrong magnetic order, or give one to a crystal that really has none.", "With a U, an order of the d orbitals can distort a crystal far more than it really does."], "caution": "Some of these results are doubtful; see the notes after them.", "values": {"conductivity_W_per_m_K": null}, "structure": {"cell": {"a": 7.195, "c": 6.306}, "sites": [["Gd", "4a", 0, 0, 0], ["Cr", "4b", 0, 0, 0.5], ["O", "16g", 0.0051, 0.6812, 0.9217]], "relaxed_in": "r²SCAN+U (U = 1 eV on Cr)", "starting_structure": "a measured one from the Crystallography Open Database"}, "ground_state": {"method": "r²SCAN+U", "program": "dft", "energy_above_hull_meV_per_atom": 0, "magnetic_order": "ferromagnetic"}, "notes_on_the_results": {"notes": ["Those differ slightly, which adds to the error of any difference between the runs, and can by itself fail a check.", "The conductivity isn't settled, since the fitted force constants miss the harmonic forces by 7.7%, where the limit is 5%. That is a failure of the fit, which in a magnet or a metal can come of the electrons changing their state as the atoms move.", "The fitted force constants miss the cubic forces by 28.5%, where the limit is 25%. That is a failure of the fit, which in a magnet or a metal can come of the electrons changing their state as the atoms move. The solution itself came to 5.63 W/(m K), as a mean over directions. That and the figures below may be far off, and count as no values. The force constants were fitted to the forces in 116 randomly displaced supercells, with Born charges found by perturbation theory with PBEsol+U, on the crystal as relaxed in that, with a U of 2.8 eV on Cr.", "By direction, the solution came to 4.80 W/(m K) in the plane of a and b, and 7.28 along c.", "The heat capacity is 2.34 MJ/(m³ K). In displacements as large as classical thermal motion's, the cubic forces are 16% of the harmonic ones. The strongest bonds set that figure, which says little of a loosely held atom. Over all the modes, most of which carry little heat, the phonons' widths are on average 2.6% of their frequencies. Four-phonon collisions make 7% of the scattering of those that carry the heat.", "Half of the heat is carried by phonons below 64 cm⁻¹, and nine tenths below 156, in a spectrum that reaches 932 and whose widest gap runs from 443 to 709. Half is carried by free paths of over 25 nm, in modes that hold 1.4% of the heat capacity. Half is carried by phonons that are faster than 3.0 km/s, and half by those that live longer than 7.6 ps. These medians follow whichever modes still carry the heat, so more scattering can raise them.", "By frequency, in steps of 50 cm⁻¹ from zero, the shares of the heat are 31, 47, 11, 3, 1, 1 and 2%, with 4% above 350. By branch, counted from the lowest at each wavevector, the first 6 carry 30, 28, 21, 1, 2 and 3%, and the other 30 together 14%.", "These are the 8 modes with the largest shares of the heat on this mesh of 686 wavevectors, each with its number of equivalent wavevectors, its frequency, speed and lifetime, and their joint share: branch 3 at q = (1/7, 0, 1/7), ×8, 64 cm⁻¹, 6.4 km/s, 14 ps, 5.2%; branch 3 at q = (1/7, 0, 0), ×4, 41 cm⁻¹, 6.0 km/s, 18 ps, 3.1%; branch 3 at q = (1/7, 1/7, 1/7), ×8, 70 cm⁻¹, 5.9 km/s, 11 ps, 3.0%; branch 1 at q = (1/7, 0, 1/7), ×8, 24 cm⁻¹, 2.6 km/s, 48 ps, 2.9%; branch 2 at q = (1/7, 0, 0), ×4, 19 cm⁻¹, 2.8 km/s, 68 ps, 2.6%; branch 3 at q = (0, 0, 1/7), ×2, 56 cm⁻¹, 7.2 km/s, 17 ps, 2.5%; branch 2 at q = (1/7, 0, 1/7), ×8, 39 cm⁻¹, 3.9 km/s, 18 ps, 2.5%; branch 1 at q = (2/7, 1/7, 1/7), ×16, 46 cm⁻¹, 3.8 km/s, 11 ps, 2.1%. The modes nearest Γ also stand for the longer waves that the mesh misses, so their shares, and those of the lowest frequencies, depend on the mesh.", "It would be 8% higher without four-phonon scattering, the same with one isotope of each element, and 1% higher by relaxation times. Tunnelling between modes gives 6% of it, or 0.34 W/(m K), which is left out of the shares of the heat above. Our own correction for the longest sound waves, which phono3py's mesh samples poorly, gives 12% of the conductivity. In grains of 100 nm, whose walls scatter every phonon, it is 4.10 W/(m K), or 73% as much. That includes 0.35 W/(m K) of tunnelling, which was calculated again with the walls' scattering added to the modes' widths. Of the heat in those grains, tunnelling aside, half is carried below 72 cm⁻¹ and nine tenths below 227, and the lowest three branches carry 72%. With tunnelling, the conductivity within such a grain is 3.57 W/(m K) along a, 3.57 along b and 5.15 along c. Tunnelling isn't calculated again for the mean values without four-phonon scattering and with one isotope of each element, but is held at 0.34 W/(m K).", "By the fitted force constants, the lowest optical mode at Γ is 87 cm⁻¹, moving the atoms mostly perpendicular to c, with 99% of its kinetic energy on O; and the lowest mode of the waves that double the cell, at the zone-boundary point q = (0, 0, 1), is 48 cm⁻¹, moving the atoms mostly perpendicular to c, with 66% of its kinetic energy on Gd, 17% on Cr and 17% on O. A mode can be low because its atoms are heavy, so these shares needn't show which atom is held most loosely.", "A separate calculation of its harmonic spectrum, by frozen waves, found no imaginary mode at its own wavevectors.", "The remaining notes are on the crystal's structure and ground state.", "The crystal's structure is within 0.1 Å of space group I4_1/amd.", "The crystal's relaxation began in space group I4_1/amd with 12 atoms in the primitive cell, and didn't keep that symmetry.", "Learned potentials relaxed some other structures of this formula and put them higher, and DFT didn't calculate them, so one may still be lower."]}, "run_times": {"this_property": ["Drawing of randomly displaced supercells: 1 s on 4 vCPUs (AMD EPYC).", "r²SCAN+U single point, 119 runs (spin-polarised): from 60 s (36 atoms, 36 k-points) to 19 min (60 atoms, 72 k-points) on 16 vCPUs, summing to 6.9 h.", "r²SCAN+U single point (60 atoms, 32 k-points, spin-polarised): 4.9 min on 32 vCPUs (Intel Xeon).", "r²SCAN+U single point (60 atoms, 16 k-points, spin-polarised): 13 min on 16 vCPUs (AMD EPYC).", "r²SCAN+U single point (60 atoms, 3×3×3 k-mesh, spin-polarised): 1.8 h on 32 vCPUs (AMD EPYC).", "r²SCAN+U single point, with its SCF unconverged (60 atoms, 3×3×3 k-mesh, spin-polarised): 25 min on 16 vCPUs (AMD EPYC).", "PBEsol+U single point, 5 runs (12 atoms, spin-polarised): from 8 s (32 k-points, light settings) to 22 s (256 k-points) on 4 vCPUs (AMD EPYC), summing to 59 s.", "PBEsol+U search for the lowest filling of the orbitals, 2 runs (12 atoms, 3×3×3 k-mesh, spin-polarised, light settings): 10 s to 1.7 min each on 4 vCPUs (AMD EPYC).", "PBEsol+U relaxation (12 atoms, 5×5×5 k-mesh, spin-polarised, 8 steps): 36 s on 4 vCPUs (AMD EPYC).", "PBEsol+U relaxation (12 atoms, 256 k-points, spin-polarised, 2 steps): 15 s on 16 vCPUs (AMD EPYC).", "PBEsol+U single point with band energies (12 atoms, 256 k-points, bands at 97 k-points, spin-polarised): 15 s on 16 vCPUs (AMD EPYC).", "PBEsol+U single point with band energies, 2 runs (12 atoms, 256 k-points, spin-polarised): 31 s (bands at 36 k-points) and 32 s (bands at 20 k-points) on 4 vCPUs (AMD EPYC).", "PBEsol+U DFPT permittivity and Born charges with their ground state (12 atoms, 256 k-points, further k-points of its own for the field's response, spin-polarised): 56 s on 16 vCPUs (AMD EPYC).", "phono3py and FourPhonon, phonon Boltzmann transport with three-phonon scattering and randomly sampled four-phonon processes, after a fit of force constants to given forces (12 atoms, 686 three-phonon q-points): 2.7 min on 16 vCPUs (Intel Xeon).", "Together these used 182 vCPU-hours."]}}